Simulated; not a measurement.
{"series": "The (21-34) twin boundary in hcp crystals", "what_changes": "the crystal", "about": "These values are gathered from the members' own records, and the series may have further members that aren't given here. A pair of members is compared in the methods that have both. The methods disagree on it if two put it in opposite orders, each by more than any stated margin, and it's otherwise too close to tell if one is within that margin. Signs are counted likewise. A percentage is null where the mean size is within the margin. Agreement between methods doesn't show that they're right.", "quantities": [{"quantity": "the boundary's energy, in J/m²", "methods_and_checks": [{"for": ["Co"], "about": "DFT at 0 K in the DFT code, on the lowest form that a search with potentials found, but for any that was set aside. The parted faces keep the boundary's repeat, with no larger reconstruction, and may keep part of the boundary. This sort missed its lab check, of clean boundaries in metals. The median of three of our higher-energy boundaries stood for a polycrystal. The energies were measured hot, and ours are at 0 K. Works of separation are unchecked."}, {"for": ["Hf", "Os", "Re", "Ru", "Ti", "Zr"], "about": "DFT at 0 K in the DFT code, on the lowest form that a search with potentials found, but for any that was set aside. r²SCAN relaxed it, and PBEsol and RPBE are single points, scaled to their own bulk volumes. The parted faces keep the boundary's repeat, with no larger reconstruction, and may keep part of the boundary. This sort missed its lab check, of clean boundaries in metals. The median of three of our higher-energy boundaries stood for a polycrystal. The energies were measured hot, and ours are at 0 K. Works of separation are unchecked."}], "members": [{"member": "Co"}, {"member": "Hf", "r²SCAN": 0.978, "PBEsol": 0.901, "RPBE": 0.89}, {"member": "Os", "r²SCAN": 2.567, "PBEsol": 2.667, "RPBE": 2.351}, {"member": "Re", "r²SCAN": 1.621, "PBEsol": 1.799, "RPBE": 1.58}, {"member": "Ru", "r²SCAN": 2.017, "PBEsol": 2.145, "RPBE": 1.833}, {"member": "Ti", "note": "In our r²SCAN single points the ω phase lies about 15 meV an atom below hcp, so an ω-like core would be favoured. 53% of the cell's atoms fit neither grain, so this is a wide layer, perhaps of another phase, whose energy needn't be a sharp boundary's and may depend on the cell.", "r²SCAN": 0.786, "PBEsol": 0.719, "RPBE": 0.739}, {"member": "Zr", "note": "In our r²SCAN single points the ω phase lies about 15 meV an atom below hcp, so an ω-like core would be favoured. The grains are distorted even in their middles (an atom's neighbours lie up to 0.16 Å from their places), so the two boundaries interact. 56% of the cell's atoms fit neither grain, so this is a wide layer, perhaps of another phase, whose energy needn't be a sharp boundary's and may depend on the cell.", "r²SCAN": 0.66, "PBEsol": 0.594, "RPBE": 0.627}]}, {"quantity": "the work of separation, in J/m²", "methods_and_checks": [{"for": ["Co"], "about": "DFT at 0 K in the DFT code, on the lowest form that a search with potentials found, but for any that was set aside. The parted faces keep the boundary's repeat, with no larger reconstruction, and may keep part of the boundary. This sort missed its lab check, of clean boundaries in metals. The median of three of our higher-energy boundaries stood for a polycrystal. The energies were measured hot, and ours are at 0 K. Works of separation are unchecked."}, {"for": ["Hf", "Os", "Re", "Ru", "Ti", "Zr"], "about": "DFT at 0 K in the DFT code, on the lowest form that a search with potentials found, but for any that was set aside. r²SCAN relaxed it, and PBEsol and RPBE are single points, scaled to their own bulk volumes. The parted faces keep the boundary's repeat, with no larger reconstruction, and may keep part of the boundary. This sort missed its lab check, of clean boundaries in metals. The median of three of our higher-energy boundaries stood for a polycrystal. The energies were measured hot, and ours are at 0 K. Works of separation are unchecked."}], "members": [{"member": "Co"}, {"member": "Hf", "r²SCAN": 3.34, "PBEsol": 3.39, "RPBE": 2.78}, {"member": "Os", "r²SCAN": 5.66, "PBEsol": 5.97, "RPBE": 4.83}, {"member": "Re", "r²SCAN": 5.88, "PBEsol": 6.13, "RPBE": 5.08}, {"member": "Ru", "r²SCAN": 4.9, "PBEsol": 5.24, "RPBE": 4.08}, {"member": "Ti", "note": "In our r²SCAN single points the ω phase lies about 15 meV an atom below hcp, so an ω-like core would be favoured. 53% of the cell's atoms fit neither grain, so this is a wide layer, perhaps of another phase, whose energy needn't be a sharp boundary's and may depend on the cell.", "r²SCAN": 3.43, "PBEsol": 3.92, "RPBE": 3.12}, {"member": "Zr", "note": "In our r²SCAN single points the ω phase lies about 15 meV an atom below hcp, so an ω-like core would be favoured. The grains are distorted even in their middles (an atom's neighbours lie up to 0.16 Å from their places), so the two boundaries interact. 56% of the cell's atoms fit neither grain, so this is a wide layer, perhaps of another phase, whose energy needn't be a sharp boundary's and may depend on the cell.", "r²SCAN": 3.1, "PBEsol": 3.25, "RPBE": 2.64}]}, {"quantity": "the excess volume, in Å³/Å²", "methods_and_checks": [{"for": ["Co"], "about": "DFT at 0 K in the DFT code, on the lowest form that a search with potentials found, but for any that was set aside. The parted faces keep the boundary's repeat, with no larger reconstruction, and may keep part of the boundary. This sort missed its lab check, of clean boundaries in metals. The median of three of our higher-energy boundaries stood for a polycrystal. The energies were measured hot, and ours are at 0 K. Works of separation are unchecked."}, {"for": ["Hf", "Os", "Re", "Ru", "Ti", "Zr"], "about": "DFT at 0 K in the DFT code, on the lowest form that a search with potentials found, but for any that was set aside. r²SCAN relaxed it, and PBEsol and RPBE are single points, scaled to their own bulk volumes. The parted faces keep the boundary's repeat, with no larger reconstruction, and may keep part of the boundary. This sort missed its lab check, of clean boundaries in metals. The median of three of our higher-energy boundaries stood for a polycrystal. The energies were measured hot, and ours are at 0 K. Works of separation are unchecked."}], "members": [{"member": "Co"}, {"member": "Hf", "r²SCAN": 0.16}, {"member": "Os", "r²SCAN": 0.33}, {"member": "Re", "r²SCAN": 0.16}, {"member": "Ru", "r²SCAN": 0.31}, {"member": "Ti", "note": "In our r²SCAN single points the ω phase lies about 15 meV an atom below hcp, so an ω-like core would be favoured. 53% of the cell's atoms fit neither grain, so this is a wide layer, perhaps of another phase, whose energy needn't be a sharp boundary's and may depend on the cell.", "r²SCAN": 0.07}, {"member": "Zr", "note": "In our r²SCAN single points the ω phase lies about 15 meV an atom below hcp, so an ω-like core would be favoured. The grains are distorted even in their middles (an atom's neighbours lie up to 0.16 Å from their places), so the two boundaries interact. 56% of the cell's atoms fit neither grain, so this is a wide layer, perhaps of another phase, whose energy needn't be a sharp boundary's and may depend on the cell.", "r²SCAN": 0.06}]}]}